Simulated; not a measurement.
{"formula": "ScAl7N8", "space_group": "Cm", "property": "a dopant's or impurity's charge states, levels and formation energy", "of": {"defect": "Au on Sc's site"}, "series": ["Guests on Sc's site in ScAl7N8 (Cm)", "Au on Sc's site in different crystals"], "results": {"r²SCAN": {"method": {"name": "r²SCAN supercell at one k-point, searched from several starting structures in PBEsol, corrected for its size, and set against HSE06's band edges, with the energies of the states that are stable or nearly so from a larger supercell of 128 atoms", "program": "VASP 6.6.1 for the supercells and the alignment of the band edges, and our DFT code for the host's permittivities, gap in HSE06 and competing phases, with our own scripts for the search, the relaxations and the size correction", "known_error": "As it's run here, against 33 measured levels of 4d and 5d metals on a site (21 in Si or Ge), this method was 0.18 eV off on average, or 14% of the gap (35% at worst), and mostly too high, where guessing mid-gap is 26% off. Any that it didn't find in the gap (5) count as at its edge. That passed our mark. The tests of the method as it's run here weren't blind: the calculation, and our rules for which values count, were refined after results on those cases had been seen, though nothing was fitted to them. Formation energies were checked only for 8 interstitial 3d metals in Si, and were 0.43 eV (16%) from measured ones on average, and mostly too low.", "formation_energies": "They are VASP's, all raised by 0.09 eV, which is our DFT code's difference from it on single points at a charge of −1, each with its own elements. That is because VASP's PAW files here are lighter."}, "values": {"host_band_gap_in_HSE06_eV": 5.35, "stable_charges": [2, 1, 0, -1, -2], "transition_levels": [{"charges": "+2/+1", "above_valence_band_eV": 0.54, "below_conduction_band_eV": 4.8}, {"charges": "+1/0", "above_valence_band_eV": 1.68, "below_conduction_band_eV": 3.67}, {"charges": "0/-1", "above_valence_band_eV": 2.46, "below_conduction_band_eV": 2.89}, {"charges": "-1/-2", "above_valence_band_eV": 3.03, "below_conduction_band_eV": 2.31}], "formation_energy_with_fermi_level_at_valence_band_top_eV": {"+3": 2.98, "+2": 2.92, "+1": 3.46, "0": 5.14, "-1": 7.6, "-2": 10.63}, "formation_energy_with_fermi_level_in_mid_gap_eV": 4.93, "growth_for_these_energies": {"favours_the_defect": "most", "chemical_potentials_from_elements_at_0_K_eV": {"Au": 0.0, "Sc": -3.33}, "in_equilibrium_with": ["the phases into which the crystal would decompose, in its place", "elemental Au", "N₂ gas at 1000 K and 1 bar", "solid ScN from the Materials Project"]}, "unpaired_electrons": {"+2": 2, "+1": 3, "0": 2, "-1": 1, "-2": 0}, "capture_of_a_carrier": {"charge_before": 0, "captures": "electron", "zero_phonon_line_eV": 2.89, "relaxation_energy_eV": 0.49, "mean_phonon_energy_meV": 81, "huang_rhys_factor": null, "classical_barrier_to_nonradiative_capture_eV": 2.96, "emission_peak_if_radiative_eV": 2.4, "emission_width_at_300_K_eV": 0.49}}, "bader_charges": {"method": "Bader's partition of r²SCAN's density in our DFT code, on VASP's structures and spins, in units of e. They are usually much smaller than formal charges.", "by_the_cell's_charge": {"+2": {"guest": 0.8, "atom_that_it_replaces": 1.87, "nearest_neighbours": [{"element": "N", "count": 4, "mean_charge": -1.81, "in_the_perfect_crystal": -2.34}]}, "+1": {"guest": 0.66, "atom_that_it_replaces": 1.87, "nearest_neighbours": [{"element": "N", "count": 4, "mean_charge": -1.91, "in_the_perfect_crystal": -2.34}]}, "0": {"guest": 0.5, "atom_that_it_replaces": 1.87, "nearest_neighbours": [{"element": "N", "count": 4, "mean_charge": -2.04, "in_the_perfect_crystal": -2.34}]}, "−1": {"guest": 0.27, "atom_that_it_replaces": 1.87, "nearest_neighbours": [{"element": "N", "count": 4, "mean_charge": -2.16, "in_the_perfect_crystal": -2.34}]}, "−2": {"guest": -0.01, "atom_that_it_replaces": 1.87, "nearest_neighbours": [{"element": "N", "count": 4, "mean_charge": -2.27, "in_the_perfect_crystal": -2.34}]}}}, "second_code": {"method": "Our DFT code repeated the stable states in r²SCAN as single points on VASP's structures and spins, with its own PAW files and its own energies of the elements. It then searched each for a lower electronic state, with the spin free and the atoms held. The structures, the band edges, any change in a larger supercell and any hydrogen-like estimate are taken from the first calculation, so those aren't checked.", "levels_above_valence_band": {"(+2/+1)": {"VASP_eV": 0.54, "dft_eV": 0.56, "difference_as_percent_of_the_gap": 0.3}, "(+1/0)": {"VASP_eV": 1.68, "dft_eV": 1.68, "difference_as_percent_of_the_gap": 0.0}, "(0/−1)": {"VASP_eV": 2.46, "dft_eV": 2.45, "difference_as_percent_of_the_gap": -0.1}, "(−1/−2)": {"VASP_eV": 3.03, "dft_eV": 3.02, "difference_as_percent_of_the_gap": -0.3}}, "formation_energy_from_the_elements_in_mid_gap": {"VASP_eV": 8.18, "dft_eV": 8.26, "difference_as_percent": 1.0}, "search_by_charge": {"+2": "It found no state more than 0.05 eV lower.", "+1": "It found no state more than 0.05 eV lower.", "0": "It found no state more than 0.05 eV lower.", "−1": "It found no state more than 0.05 eV lower.", "−2": "It found no state more than 0.05 eV lower."}}, "g0w0": {"method": "Our DFT code ran G₀W₀ from r²SCAN, without spin–orbit coupling, on the host's own cell, with a k-mesh of 3×3×3, and on the defect's closed shells, with the supercell's 64 sites and one k-point. A closed shell's quasiparticle gives the level with the atoms held, and our own code corrects that for the cell's size, taking its charge as a point. VASP's energy of the relaxation that follows is added where an electron leaves, and subtracted where one arrives. A level that takes several electrons at once is the mean of its steps. These levels weren't converged in the cell's size or checked against measurements, and a d or f level can depend strongly on the functional from which G₀W₀ starts.", "host's_gap_eV": 5.98, "levels": {"(−1/−2)": {"r²SCAN's_level_as_percent_of_HSE06's_gap": 57, "G₀W₀'s_level_above_its_valence_band_eV": 3.12, "as_percent_of_its_gap": 52, "steps": [{"from_charge": -2, "to_charge": -1, "G₀W₀'s_level_with_the_atoms_held_eV": 2.63, "r²SCAN's_relaxation_energy_eV": 0.48}]}}}}, "HSE06": {"method": {"name": "HSE06 supercell at one k-point, with the atoms relaxed from where r²SCAN left them after a search in PBEsol, and also from where the other hybrid did, and corrected for its size, with r²SCAN's changes of energy in a larger supercell of 128 atoms", "program": "Our DFT code, after the semilocal runs in VASP 6.6.1, with our own scripts for the search, the relaxations and the size correction", "known_error": "As it's run here, against 33 measured levels of 4d and 5d metals on a site (21 in Si or Ge), this method was 0.12 eV off on average, or 10% of the gap (32% at worst), and mostly too high, where guessing mid-gap is 26% off. Any that it didn't find in the gap (6) count as at its edge. That passed our mark. The tests of the method as it's run here weren't blind: the calculation, and our rules for which values count, were refined after results on those cases had been seen, though nothing was fitted to them."}, "values": {"host_band_gap_eV": 5.35, "stable_charges": [2, 1, 0, -1, -2], "transition_levels": [{"charges": "+2/+1", "above_valence_band_eV": 0.25, "below_conduction_band_eV": 5.09}, {"charges": "+1/0", "above_valence_band_eV": 1.47, "below_conduction_band_eV": 3.87}, {"charges": "0/-1", "above_valence_band_eV": 2.27, "below_conduction_band_eV": 3.08}, {"charges": "-1/-2", "above_valence_band_eV": 2.8, "below_conduction_band_eV": 2.55}], "capture_of_a_carrier": {"charge_before": -2, "captures": "hole", "zero_phonon_line_eV": 2.8, "relaxation_energy_eV": 0.51, "mean_phonon_energy_meV": 81, "huang_rhys_factor": 6.3, "classical_barrier_to_nonradiative_capture_eV": 2.6, "emission_peak_if_radiative_eV": 2.29, "emission_width_at_300_K_eV": 0.5}}}, "DD-RSH-CAM": {"method": {"name": "DD-RSH-CAM supercell at one k-point, with the atoms relaxed from where r²SCAN left them after a search in PBEsol, and corrected for its size, with r²SCAN's changes of energy in a larger supercell of 128 atoms", "program": "Our DFT code, after the semilocal runs in VASP 6.6.1, with our own scripts for the search, the relaxations and the size correction", "known_error": "As it's run here, against 31 measured levels of 4d and 5d metals on a site (21 in Si or Ge), this method was 0.17 eV off on average, or 13% of the gap (32% at worst), and mostly too high, where guessing mid-gap is 25% off. Any that it didn't find in the gap (6) count as at its edge. That passed our mark. It gave no value for 2 more. The tests of the method as it's run here weren't blind: the calculation, and our rules for which values count, were refined after results on those cases had been seen, though nothing was fitted to them."}, "values": {"host_band_gap_eV": 6.0, "stable_charges": [2, 1, 0, -1, -2], "further_charges_may_be_stable": true, "transition_levels": [{"charges": "+2/+1", "above_valence_band_eV": 0.59, "below_conduction_band_eV": 5.41}, {"charges": "+1/0", "above_valence_band_eV": 2.02, "below_conduction_band_eV": 3.99}, {"charges": "0/-1", "above_valence_band_eV": 2.76, "below_conduction_band_eV": 3.25}, {"charges": "-1/-2", "above_valence_band_eV": 3.34, "below_conduction_band_eV": 2.67}]}}}, "formation_energy_from_the_elements_in_mid_gap": {"about": "The guest comes from its element at 0 K, and any atom that it replaces returns to its own, so no compound limits their chemical potentials. The Fermi level is in the middle of HSE06's gap, and each method has its own lowest charge there. The elements have r²SCAN's structures and magnetic orders in each method, but for weak moments and moves worth under 0.05 eV, and any change that r²SCAN found in a larger supercell is added in each. Unless it's noted otherwise, the r²SCAN and rev-vdW-DF2 values are VASP's, shifted by our DFT code's difference from it on single points in r²SCAN. The HSE06 value comes from the same code and supercells as its levels, with no dispersion forces. The rev-vdW-DF2 value comes from single points in VASP on r²SCAN's structures and spins, at each charge within 0.5 eV of the lowest in r²SCAN. HSE06's and rev-vdW-DF2's formation energies haven't been checked against measurements. HSE06's value rests on elemental Sc, and a hybrid is poorly suited to a metal with partly filled d bands.", "r²SCAN": {"program": "VASP, shifted towards our DFT code", "charge": -1, "energy_eV": 8.26}, "HSE06": {"program": "our DFT code", "charge": -1, "energy_eV": 8.36, "by_charge_with_fermi_level_at_valence_band_top_eV": {"+2": 7.04, "+1": 7.29, "0": 8.76, "−1": 11.03, "−2": 13.83}}, "rev-vdW-DF2": {"program": "VASP, shifted towards our DFT code", "charge": -1, "energy_eV": 7.81}, "agreement": {"on_the_sign": "they agree", "spread_eV": 0.55, "spread_as_percent_of_the_mean_size": 7}}, "explaining_quantities": {"about": "These are for the first supercell, and the charges that came out stable, except those whose energy is only an estimate. Each functional relaxes from the last one's structure, and stops once it's predicted to gain under 8 meV more (16 in r²SCAN, after its first step), so distances may be a few hundredths of an Å off its own minimum, or still the last one's. One k-point can split bonds that should be equal, by as much as 6% for a soft centre in a narrow gap, and so a splitting of that size doesn't show a real distortion. A guest's move off its site may be false too. Orbitals are Kohn–Sham ones at the supercell's one k-point, which misses the band edges, and count from that functional's own valence-band top with no correction for the cell's charge, so they aren't transition levels. The nearest atoms needn't all be bonded.", "host_band_edges_on_r²SCAN's_structure_with_the_mean_potentials_aligned": {"r²SCAN": {"valence_band_top_eV": 0.0, "conduction_band_bottom_eV": 4.67}, "HSE06": {"valence_band_top_eV": -0.62, "conduction_band_bottom_eV": 4.72}}, "host_static_permittivity_in_r²SCAN_principal_values": [8.4, 8.5, 10.1], "r²SCAN": {"moments_and_shares": "within VASP's atomic spheres", "nearest_atoms_of_the_replaced_atom_Å": {"N": [2.03, 2.03, 2.04, 2.07]}, "by_charge": {"+2": {"no_atom_moved_in_this_functional": true, "nearest_atoms_Å": {"N": [2.07, 2.07, 2.08, 2.08]}, "guest_off_its_site_Å": 0.04, "largest_move_of_a_host_atom_Å": 0.07, "the_cell's_moment_μB": 2, "moment_on_the_guest_μB": 0.46, "highest_filled_orbital": {"eV": 0.11, "percent_on_the_guest": 26}, "lowest_empty_orbital": {"eV": 0.51, "percent_on_the_guest": 36}}, "+1": {"no_atom_moved_in_this_functional": true, "nearest_atoms_Å": {"N": [2.1, 2.11, 2.11, 2.13]}, "guest_off_its_site_Å": 0.07, "largest_move_of_a_host_atom_Å": 0.12, "the_cell's_moment_μB": 3, "moment_on_the_guest_μB": 0.76, "highest_filled_orbital": {"eV": 0.35, "percent_on_the_guest": 32}, "lowest_empty_orbital": {"eV": 1.32, "percent_on_the_guest": 39}}, "0": {"no_atom_moved_in_this_functional": true, "nearest_atoms_Å": {"N": [2.09, 2.13, 2.17, 2.18]}, "guest_off_its_site_Å": 0.14, "largest_move_of_a_host_atom_Å": 0.18, "the_cell's_moment_μB": 2, "moment_on_the_guest_μB": 0.56, "highest_filled_orbital": {"eV": 1.16, "percent_on_the_guest": 40}, "lowest_empty_orbital": {"eV": 1.7, "percent_on_the_guest": 41}}, "-1": {"no_atom_moved_in_this_functional": true, "nearest_atoms_Å": {"N": [2.11, 2.12, 2.26, 2.26]}, "guest_off_its_site_Å": 0.33, "largest_move_of_a_host_atom_Å": 0.31, "the_cell's_moment_μB": 1, "moment_on_the_guest_μB": 0.29, "highest_filled_orbital": {"eV": 1.61, "percent_on_the_guest": 39}, "lowest_empty_orbital": {"eV": 1.85, "percent_on_the_guest": 44}}, "-2": {"nearest_atoms_Å": {"N": [2.16, 2.18, 2.32, 2.33]}, "guest_off_its_site_Å": 0.36, "largest_move_of_a_host_atom_Å": 0.37, "the_cell's_moment_μB": 0, "highest_filled_orbital": {"eV": 1.78, "percent_on_the_guest": 45}, "lowest_empty_orbital": {"eV": 5.33, "percent_on_the_guest": 9}}}}, "HSE06": {"moments_and_shares": "Hirshfeld's and Voronoi's, in our DFT code", "nearest_atoms_of_the_replaced_atom_Å": {"N": [2.02, 2.02, 2.03, 2.07]}, "by_charge": {"+2": {"nearest_atoms_Å": {"N": [2.03, 2.06, 2.07, 2.08]}, "guest_off_its_site_Å": 0.05, "largest_move_of_a_host_atom_Å": 0.09, "the_cell's_moment_μB": 2, "moment_on_the_guest_μB": 0.48, "highest_filled_orbital": {"eV": 0.03, "percent_on_the_guest": 17}, "lowest_empty_orbital": {"eV": 1.36, "percent_on_the_guest": 30}}, "+1": {"nearest_atoms_Å": {"N": [2.09, 2.1, 2.1, 2.12]}, "guest_off_its_site_Å": 0.06, "largest_move_of_a_host_atom_Å": 0.11, "the_cell's_moment_μB": 3, "moment_on_the_guest_μB": 0.85, "highest_filled_orbital": {"eV": 0.33, "percent_on_the_guest": 23}, "lowest_empty_orbital": {"eV": 2.17, "percent_on_the_guest": 28}}, "0": {"nearest_atoms_Å": {"N": [2.09, 2.12, 2.16, 2.17]}, "guest_off_its_site_Å": 0.14, "largest_move_of_a_host_atom_Å": 0.18, "the_cell's_moment_μB": 2, "moment_on_the_guest_μB": 0.64, "highest_filled_orbital": {"eV": 1.17, "percent_on_the_guest": 27}, "lowest_empty_orbital": {"eV": 2.54, "percent_on_the_guest": 31}}, "-1": {"nearest_atoms_Å": {"N": [2.09, 2.11, 2.25, 2.25]}, "guest_off_its_site_Å": 0.32, "largest_move_of_a_host_atom_Å": 0.29, "the_cell's_moment_μB": 1, "moment_on_the_guest_μB": 0.36, "highest_filled_orbital": {"eV": 1.65, "percent_on_the_guest": 27}, "lowest_empty_orbital": {"eV": 2.7, "percent_on_the_guest": 35}}, "-2": {"nearest_atoms_Å": {"N": [2.15, 2.17, 2.3, 2.31]}, "guest_off_its_site_Å": 0.34, "largest_move_of_a_host_atom_Å": 0.36, "the_cell's_moment_μB": 0, "highest_filled_orbital": {"eV": 1.79, "percent_on_the_guest": 33}, "lowest_empty_orbital": {"eV": 6.16, "percent_on_the_guest": 7}}}}, "DD-RSH-CAM": {"moments_and_shares": "Hirshfeld's and Voronoi's, in our DFT code", "nearest_atoms_of_the_replaced_atom_Å": {"N": [2.02, 2.02, 2.03, 2.07]}, "by_charge": {"+4": {"is_settled": false, "nearest_atoms_Å": {"N": [1.9, 2.14, 2.17, 2.24]}, "guest_off_its_site_Å": 0.85, "largest_move_of_a_host_atom_Å": 2.02, "the_cell's_moment_μB": 0, "moment_on_the_guest_μB": 0.2, "highest_filled_orbital": {"eV": 0.11, "percent_on_the_guest": 17}, "lowest_empty_orbital": {"eV": 3.11, "percent_on_the_guest": 18}}, "+2": {"nearest_atoms_Å": {"N": [2.02, 2.09, 2.09, 2.12]}, "guest_off_its_site_Å": 0.04, "largest_move_of_a_host_atom_Å": 0.1, "the_cell's_moment_μB": 2, "moment_on_the_guest_μB": 0.39, "highest_filled_orbital": {"eV": -0.11, "percent_on_the_guest": 14}, "lowest_empty_orbital": {"eV": 2.21, "percent_on_the_guest": 30}}, "+1": {"nearest_atoms_Å": {"N": [2.12, 2.12, 2.12, 2.13]}, "guest_off_its_site_Å": 0.06, "largest_move_of_a_host_atom_Å": 0.12, "the_cell's_moment_μB": 3, "moment_on_the_guest_μB": 0.76, "highest_filled_orbital": {"eV": 0.16, "percent_on_the_guest": 20}, "lowest_empty_orbital": {"eV": 3.16, "percent_on_the_guest": 25}}, "0": {"nearest_atoms_Å": {"N": [2.1, 2.12, 2.18, 2.19]}, "guest_off_its_site_Å": 0.13, "largest_move_of_a_host_atom_Å": 0.19, "the_cell's_moment_μB": 2, "moment_on_the_guest_μB": 0.58, "highest_filled_orbital": {"eV": 1.25, "percent_on_the_guest": 25}, "lowest_empty_orbital": {"eV": 3.54, "percent_on_the_guest": 29}}, "-1": {"nearest_atoms_Å": {"N": [2.12, 2.15, 2.18, 2.3]}, "guest_off_its_site_Å": 0.26, "largest_move_of_a_host_atom_Å": 0.28, "the_cell's_moment_μB": 1, "moment_on_the_guest_μB": 0.35, "highest_filled_orbital": {"eV": 1.58, "percent_on_the_guest": 25}, "lowest_empty_orbital": {"eV": 3.7, "percent_on_the_guest": 34}}, "-2": {"nearest_atoms_Å": {"N": [2.16, 2.19, 2.31, 2.32]}, "guest_off_its_site_Å": 0.32, "largest_move_of_a_host_atom_Å": 0.37, "the_cell's_moment_μB": 0, "highest_filled_orbital": {"eV": 1.81, "percent_on_the_guest": 30}, "lowest_empty_orbital": {"eV": 6.98, "percent_on_the_guest": 5}}}}}, "structure": {"host": {"relaxed_in": "r²SCAN", "relaxed_by": "our DFT code", "cell": {"a": 10.037, "b": 6.322, "c": 7.426, "beta": 132.42}, "sites": [["Sc", "2a", 0, 0, 0], ["Al", "2a", 0.0914, 0, 0.6677], ["Al", "2a", 0.5068, 0, 0.0055], ["Al", "2a", 0.5827, 0, 0.6645], ["Al", "4b", 0.2545, 0.253, 0.5017], ["Al", "4b", 0.3413, 0.2476, 0.1728], ["N", "2a", 0.2063, 0, 1.0004], ["N", "2a", 0.2828, 0, 0.6684], ["N", "2a", 0.7005, 0, 0.0034], ["N", "2a", 0.7621, 0, 0.6476], ["N", "4b", 0.0329, 0.2643, 0.1804], ["N", "4b", 0.4455, 0.2523, 0.5034]], "starting_structure": "an ordered model of a disordered alloy, made by putting other elements into a structure from the Materials Project or the Crystallography Open Database and relaxing it with the learned potential PET-OMat"}, "defect_in_r²SCAN": {"supercell_vectors_Å": [[-5.012, 6.322, 5.48], [5.012, 6.322, -5.48], [-5.026, 6.322, -5.484]], "the_16_nearest_atoms_from_the_guest_by_charge_Å": {"+2": [["N", 2.07, 0.0, 0.02], ["N", -0.51, 1.73, 1.02], ["N", -0.51, -1.74, 1.02], ["N", -0.58, 0.0, -2.0], ["N", -2.95, 0.0, 0.02], ["Al", -2.44, 1.6, 0.95], ["Al", -2.44, -1.6, 0.95], ["Al", -2.5, 0.0, -1.85], ["Al", 0.11, 1.61, -2.74], ["Al", 0.11, -1.61, -2.74], ["Al", 0.12, 3.2, -0.01], ["Al", 2.59, 1.61, 0.98], ["Al", 2.59, -1.61, 0.98], ["Al", 0.12, -3.2, -0.01], ["Al", 0.12, 1.58, 2.8], ["Al", 0.12, -1.58, 2.8]], "+1": [["N", -0.72, 0.0, -1.97], ["N", -0.67, -1.71, 1.03], ["N", -0.67, 1.71, 1.03], ["N", 2.13, 0.0, 0.02], ["Al", 2.5, -1.6, 0.98], ["Al", 2.51, 1.6, 0.98], ["N", -3.13, 0.0, 0.03], ["Al", 2.53, 0.0, -1.85], ["Al", -0.02, 1.59, -2.71], ["Al", -0.01, -1.59, -2.71], ["Al", -2.57, -1.58, 0.95], ["Al", -2.57, 1.58, 0.95], ["Al", 0.0, -3.17, 0.02], ["Al", 0.0, 3.17, 0.02], ["Al", -2.63, 0.0, -1.81], ["Al", -0.01, -1.58, 2.79]], "0": [["N", -0.68, -0.09, -1.98], ["N", -0.59, 1.65, 1.21], ["N", -0.59, -1.74, 1.16], ["N", 2.17, -0.06, 0.13], ["Al", 0.03, 1.5, -2.61], ["Al", -2.54, -0.07, -1.72], ["N", -3.07, -0.06, 0.14], ["Al", 0.04, 3.07, 0.15], ["Al", -2.47, 1.51, 1.08], ["Al", 2.57, -0.06, -1.72], ["Al", 0.04, -1.65, -2.63], ["Al", -2.48, -1.63, 1.07], ["Al", 2.55, 1.52, 1.1], ["Al", 0.04, -3.19, 0.13], ["Al", 2.54, -1.64, 1.09], ["Al", 0.05, 1.53, 2.92]], "-1": [["N", -1.05, 0.0, -1.83], ["N", 2.11, 0.0, 0.25], ["N", -0.88, 1.71, 1.18], ["N", -0.88, -1.72, 1.18], ["Al", 2.32, 0.0, -1.63], ["Al", -0.26, 1.55, -2.5], ["Al", -0.26, -1.55, -2.5], ["Al", 2.31, 1.59, 1.16], ["Al", 2.31, -1.6, 1.16], ["Al", -0.23, 3.13, 0.21], ["Al", -0.23, -3.13, 0.21], ["Al", -2.87, 0.0, -1.63], ["Al", -0.24, 1.58, 2.9], ["Al", -0.24, -1.58, 2.9], ["Al", -2.73, 1.56, 1.11], ["Al", -2.73, -1.56, 1.11]], "-2": [["N", -1.05, -0.02, -1.89], ["N", 2.16, -0.02, 0.25], ["N", -0.92, 1.71, 1.27], ["N", -0.91, -1.73, 1.27], ["Al", 2.29, -0.01, -1.59], ["Al", -0.25, 1.53, -2.47], ["Al", -0.25, -1.55, -2.47], ["Al", 2.29, 1.56, 1.19], ["Al", 2.29, -1.59, 1.19], ["Al", -0.25, 3.08, 0.26], ["Al", -0.25, -3.11, 0.26], ["Al", -2.85, -0.01, -1.59], ["Al", -2.74, 1.54, 1.15], ["Al", -0.25, 1.57, 2.95], ["Al", -2.73, -1.57, 1.15], ["Al", -0.25, -1.6, 2.95]]}}}, "notes": {"on all the methods": ["Charges from +4 to −2 were calculated, in a supercell of 64 atoms whose images lie 9.8 Å apart. There, at one mean-value k-point, away from Γ, VASP relaxed 64 defect structures with PBEsol, and then, with r²SCAN, the best at each charge that the defect held. A relaxation stops, often at its first step in the second functional, once it is predicted to gain under 4 meV more in the first or 8 meV in the second (16 after its first step), and that gain is counted. One that runs out of steps may have up to 50 meV left. The size correction (after Kumagai and Oba) uses a static permittivity of 8.4 to 10.1 by axis. Of the structures in PBEsol, 24 began from random distortions, at charges of +3, +2, +1, 0, −1 and −2. Where PBEsol left other forms near the best there, the lowest few were relaxed in r²SCAN too. Last, two in PBEsol began from the best structure of a nearby charge. That stage found no clearly lower state that is counted. Since the first supercell's size can decide between close structures, one more of them, at a charge of −1, was relaxed in r²SCAN in a larger one too. No clearly lower state came of that.", "An electron that might trap itself beside it wasn't sought.", "Only the nearest neighbours are listed, so longer bonds may be left out.", "Every value leaves out spin–orbit coupling, which in r²SCAN hardly changes the host's gap. It is strong in the 5d shell of Au, so any level or spin that involves that shell is less sure.", "The host was relaxed with its symmetry kept. On a coarser k-mesh that both codes took, VASP's gap with the supercell's PAW files differs from our DFT code's in HSE06 by −0.011 eV (−0.2%), and in DD-RSH-CAM by −0.051 eV (−0.8%). The conduction-band bottom is set by our DFT code's gap, so depths below it from VASP's cells would change by as much against VASP's own.", "DD-RSH-CAM's share of exact exchange comes from the electronic permittivity in r²SCAN, and wasn't made self-consistent. Fitted to the screening in the random-phase approximation on r²SCAN's bands, its inverse range is 1.42 Å⁻¹.", "The search can still miss a lower structure. In 91 settled defects of a random sample, twelve further random starting structures at each charge that they held lowered the least energy at some Fermi level by over 0.1 eV in 11, in r²SCAN's first supercell. The median of those falls was 0.4 eV (17% of the gap), and the largest 1.9 eV. Counting unstable charges too, 27 of 424 states fell by over 0.1 eV. This record's values include no such further random structures.", "To scale any error here, 0.1 eV is 1.9% of this crystal's gap in HSE06. The tests and other runs of ours that the methods' notes cite mostly used earlier builds of the programs."], "on r²SCAN": ["Aligned by the mean electrostatic potential, HSE06's valence-band top lies 0.62 eV below r²SCAN's, and its conduction-band bottom 0.05 eV above r²SCAN's, whose gap is 4.67 eV with the supercell's settings. Unless it is said below, a deep level stays put while those edges move, so its depth changes by that edge's shift.", "With r²SCAN, VASP also relaxed the states that are stable or nearly so in a larger supercell, of 128 atoms whose images lie 11.9 Å apart, and corrected them likewise. That changed their energies by −0.11 eV at +3, −0.10 eV at +2, −0.02 eV at +1, 0.00 eV at 0, −0.01 eV at −1 and 0.00 eV at −2. The results include those changes, while the structures and the relaxation that follows a capture are the first cell's. Any other charge takes the change of the nearest one that was repeated. Counting from the valence-band top, the first cell alone gave (+2/+1) at 0.47 eV; (+1/0) at 1.66 eV; (0/−1) at 2.47 eV; (−1/−2) at 3.03 eV.", "At a charge of 0, with two unpaired electrons and 69% of the atoms' spin on one Au and two N, it has 4 N at 2.09 to 2.18 Å, where Sc had 4 N at 2.02 to 2.07 Å. At a charge of −1, with one unpaired electron and 38% of the atoms' spin on one Au, it has 4 N at 2.11 to 2.26 Å, where Sc had 4 N at 2.02 to 2.07 Å, and lies 0.3 Å off the site. At a charge of +1, with three unpaired electrons and 73% of the atoms' spin on one Au and three N, it has 4 N at 2.10 to 2.13 Å, where Sc had 4 N at 2.02 to 2.07 Å. At a charge of +2, with two unpaired electrons and 80% of the atoms' spin on one Au and three N, it has 4 N at 2.08 Å, where Sc had 4 N at 2.02 to 2.07 Å. At a charge of −2, it has 4 N at 2.16 to 2.33 Å, where Sc had 4 N at 2.02 to 2.07 Å, and lies 0.4 Å off the site.", "These energies put the crystal 84 meV per atom above its competing phases of other formulas, so it is taken as level with them, which narrows the chemical potentials' range or fixes them.", "At a charge of 0 the defect can capture an electron from the conduction-band bottom, which frees 2.89 eV. The atoms then move, by 4.0 amu^½ Å in mass-weighted distance, and give 0.49 eV to phonons, so the emission peaks at 2.40 eV. Of that relaxation, 0.22 eV is the correction for the cell's size, mostly for the ions' polarisation beyond it. The motion and its forces are only those within the cell. By the forces that set off that motion, the phonons' mean energy is 81 meV. That makes the band 0.47 eV wide at half its height in the cold, and 0.49 eV at 300 K. The two states' parabolas cross 3.0 eV up, which is the classical barrier to capture without light. Any error in HSE06's gap passes into these energies. Stiff modes rule the phonons' mean energy, and far softer ones the atoms' motion, so that Huang–Rhys factor can't be trusted. This isn't the light of a transition within Au's own d or f shells, which wasn't calculated. In our tests of an earlier version of this method in GaN, emission peaks were 0.15 to 0.9 eV too low, or 4 to 26% of its gap.", "Where Au has a partly filled d or f shell, its levels are less sure, since r²SCAN misplaces such a shell.", "These numbers aren't settled, and are only for information. With the Fermi level at the valence-band top, the formation energy came out at 4.86 eV at a charge of +4.", "N₂ is taken as no richer than at 1000 K and 1 bar, and all else is at 0 K. With the Fermi level less than 0.03 eV below the conduction-band bottom its energy is below zero, so it would form until it had pushed the Fermi level back. No growth is in equilibrium with so unstable a crystal. ", "At a charge of +3, where it isn't stable, the last carriers may be the band's own, which only so small a cell holds near the defect. The size correction reaches 2.2 eV in the first supercell, so the energy at a charge of +3 is less sure. The level (+2/+1) lies inside r²SCAN's own valence band, and would leave the gap if it moved with that edge to HSE06's. By this method, the last hole at a charge of +2 is bound hardly more deeply, if at all, than one that traps itself in the perfect crystal, which gains 0.40 eV with its self-interaction avoided. So it may belong or pass to the host, and that charge may not be stable. HSE06 often makes so wide a gap too narrow, by a few tenths of an eV or, in the widest, by over 2 eV, so levels may lie further from one edge or both than is given, and one just inside the true gap may be missed. The edges' error also passes into the formation energies of charged states, and of those with a shallow or localised carrier.", "The chemical potentials rest on energies at 0 K in r²SCAN, by our DFT code, of the elements, the host and any competing phases, each relaxed within its symmetry and searched for lower magnetic states in small cells. Those phases were picked from lists of known and predicted crystals by earlier calculations and learned potentials' estimates, so one may have been missed. Unmeasured cells that seem to be only the host with a little of the guest weren't counted."], "on HSE06": ["Our DFT code then relaxed the perfect cell and eight of the defect's structures in HSE06, on the same lattice. The perfect cell's atoms moved by up to 0.01 Å, which gained 0.01 eV, and the defect's structures were given the same moves beforehand. The valence-band top and the gap of 5.35 eV are HSE06's by our DFT code for the crystal's own cell, whose atoms were relaxed likewise, but on a k-mesh and with its symmetry kept. That hardly changed the gap.", "At each structure's end our DFT code searched for a lower electronic state, with the net spin free. The atoms were held in that search, so it can miss a state that is lower only once they have moved. For the states that count it found none more than 0.03 eV lower.", "At a charge of +4 the defect was also relaxed from the structure and spin that it has in DD-RSH-CAM, which gave the state that counts, whose gain on relaxing is from there.", "With r²SCAN, VASP also relaxed the states that are stable or nearly so in a larger supercell, of 128 atoms whose images lie 11.9 Å apart, and corrected them likewise. That changed their energies by −0.11 eV at +3, −0.10 eV at +2, −0.02 eV at +1, 0.00 eV at 0, −0.01 eV at −1 and 0.00 eV at −2. HSE06 wasn't run in that cell, and its energies at those charges are given the same changes. Any other charge takes the change of the nearest one that was repeated.", "As the Fermi level rises through the gap, the defect's charge goes from +2 to +1, then 0, then −1, then −2. (+2/+1) lies 0.25 eV above the valence-band top and 5.09 eV below the conduction-band bottom. (+1/0) lies 1.47 eV above the valence-band top and 3.87 eV below the conduction-band bottom. (0/−1) lies 2.27 eV above the valence-band top and 3.08 eV below the conduction-band bottom. (−1/−2) lies 2.80 eV above the valence-band top and 2.55 eV below the conduction-band bottom.", "Counting from the valence-band top, the study from r²SCAN's energies, in the same gap, has (+2/+1) at 0.54 eV; (+1/0) at 1.68 eV; (0/−1) at 2.46 eV; (−1/−2) at 3.03 eV.", "At a charge of 0, with two unpaired electrons and 64% of the atoms' spin on one Au and two N, it has 4 N at 2.09 to 2.17 Å, where Sc had 4 N at 2.02 to 2.06 Å. At a charge of +1, with three unpaired electrons and 80% of the atoms' spin on one Au and four N, it has 4 N at 2.10 Å, where Sc had 4 N at 2.02 to 2.06 Å. At a charge of −1, with one unpaired electron and 36% of the atoms' spin on one Au, it has 4 N at 2.09 to 2.25 Å, where Sc had 4 N at 2.02 to 2.06 Å, and lies 0.3 Å off the site. At a charge of +2, with two unpaired electrons and 77% of the atoms' spin on one Au and three N, it has 4 N at 2.03 to 2.08 Å, where Sc had 4 N at 2.02 to 2.06 Å. At a charge of −2, it has 4 N at 2.15 to 2.31 Å, where Sc had 4 N at 2.02 to 2.06 Å, and lies 0.3 Å off the site.", "The defect's own relaxation in HSE06 gained 0.16 eV at +4, 0.05 eV at +3, 0.03 eV at +2, 0.01 eV at +1, 0.01 eV at 0, 0.01 eV at −1 and 0.01 eV at −2.", "At a charge of −2 the defect can capture a hole from the valence-band top, which frees 2.80 eV. The atoms then move, by 1.0 amu^½ Å in mass-weighted distance, and give 0.51 eV to phonons, so the emission peaks at 2.29 eV. Of that relaxation, 0.21 eV is the correction for the cell's size, mostly for the ions' polarisation beyond it. The motion and its forces are only those within the cell. By the forces that set off that motion, the phonons' mean energy is 81 meV, and so the Huang–Rhys factor is 6.3. That makes the band 0.48 eV wide at half its height in the cold, and 0.50 eV at 300 K. The two states' parabolas cross 2.6 eV up, which is the classical barrier to capture without light. Any error in HSE06's gap passes into these energies. Stiff modes rule the phonons' mean energy, so the Huang–Rhys factor is a lower bound. This isn't the light of a transition within Au's own d or f shells, which wasn't calculated. This hybrid's light, as it's calculated here, wasn't checked against measurement.", "Where Au has a partly filled d or f shell, its levels are less sure, since its starting structures and spins come from semilocal functionals, and a hybrid too can misplace such a shell. That near the valence-band top, and at so high a charge, (+2/+1) may not lie in the gap at all, given the error of the correction for the cell's size.", "In the study in r²SCAN, the last hole at a charge of +2 is bound hardly more deeply, if at all, than one that traps itself in the perfect crystal, which gains 0.40 eV with its self-interaction avoided. So it may belong or pass to the host, and that charge may not be stable. HSE06 often makes so wide a gap too narrow, by a few tenths of an eV or, in the widest, by over 2 eV, so levels may lie further from one edge or both than is given, and one just inside the true gap may be missed.", "The search can miss holes that are trapped on separate anions, and the hybrid was given a further start for them only where its notes say so, on one choice of atoms. So a state with several holes may lie lower than any here, by some tenths of an eV or more, which would move or add levels on the valence band's side."], "on DD-RSH-CAM": ["Our DFT code then relaxed the perfect cell and eight of the defect's structures in DD-RSH-CAM, on the same lattice. The perfect cell's atoms moved by up to 0.01 Å, which gained 0.01 eV, and the defect's structures were given the same moves beforehand. The valence-band top and the gap of 6.00 eV are DD-RSH-CAM's by our DFT code for the crystal's own cell, whose atoms were relaxed likewise, but on a k-mesh and with its symmetry kept. That hardly changed the gap. DD-RSH-CAM's share of exact exchange falls from 100% at short range to 22% at long range, which is the inverse of the crystal's electronic permittivity, and is half way between at 0.3 Å.", "A charge of +4 isn't counted, since its last carriers may belong to the host, and stay near the defect only in so small a cell. But it may be a real state of the defect.", "At each structure's end our DFT code searched for a lower electronic state, with the net spin free. The atoms were held in that search, so it can miss a state that is lower only once they have moved. At a charge of +4 the state that counts is that search's, with opposed moments and no net spin, and lies 0.28 eV below the state with two unpaired electrons from which the search began, which is part of its gain on relaxing.", "With r²SCAN, VASP also relaxed the states that are stable or nearly so in a larger supercell, of 128 atoms whose images lie 11.9 Å apart, and corrected them likewise. That changed their energies by −0.11 eV at +3, −0.10 eV at +2, −0.02 eV at +1, 0.00 eV at 0, −0.01 eV at −1 and 0.00 eV at −2. DD-RSH-CAM wasn't run in that cell, and its energies at those charges are given the same changes. Any other charge takes the change of the nearest one that was repeated.", "As the Fermi level rises through the gap, the defect's charge seems to go from +4 to +2, then +1, then 0, then −1, then −2. (+4/+2) isn't settled, and came out 0.13 eV above the valence-band top and 5.87 eV below the conduction-band bottom.", "Counting from the valence-band top, the study from r²SCAN's energies, in HSE06's gap of 5.3 eV, has (+2/+1) at 0.54 eV; (+1/0) at 1.68 eV; (0/−1) at 2.46 eV; (−1/−2) at 3.03 eV. That puts (+2/+1) 4.80 eV, (+1/0) 3.67 eV, (0/−1) 2.89 eV and (−1/−2) 2.31 eV below HSE06's conduction-band bottom.", "At a charge of 0, with two unpaired electrons and 79% of the atoms' spin on one Au and three N, it has 4 N at 2.10 to 2.19 Å, where Sc had 4 N at 2.02 to 2.06 Å. At a charge of +1, with three unpaired electrons and 82% of the atoms' spin on one Au and four N, it has 4 N at 2.12 Å, where Sc had 4 N at 2.02 to 2.06 Å. At a charge of −1, with one unpaired electron and 67% of the atoms' spin on one Au and one N, it has 4 N at 2.12 to 2.30 Å, where Sc had 4 N at 2.02 to 2.06 Å, and lies 0.3 Å off the site. At a charge of +2, with two unpaired electrons and 78% of the atoms' spin on three N and one Au, it has 4 N at 2.02 to 2.12 Å, where Sc had 4 N at 2.02 to 2.06 Å. At a charge of −2, it has 4 N at 2.16 to 2.32 Å, where Sc had 4 N at 2.02 to 2.06 Å, and lies 0.3 Å off the site.", "The defect's own relaxation in DD-RSH-CAM gained 0.42 eV at +4, 0.07 eV at +3, 0.05 eV at +2, 0.02 eV at +1, 0.02 eV at 0, 0.08 eV at −1 and 0.02 eV at −2.", "Of that relaxation, 0.25 eV is the correction for the cell's size, mostly for the ions' polarisation beyond it. The motion and its forces are only those within the cell. By the forces that set off that motion, the phonons' mean energy is 83 meV. That makes the band 0.51 eV wide at half its height in the cold, and 0.53 eV at 300 K. The two states' parabolas cross 3.2 eV up, which is the classical barrier to capture without light. Any error in DD-RSH-CAM's gap passes into these energies. Stiff modes rule the phonons' mean energy, and far softer ones the atoms' motion, so that Huang–Rhys factor can't be trusted. This isn't the light of a transition within Au's own d or f shells, which wasn't calculated. This hybrid's light, as it's calculated here, wasn't checked against measurement.", "Where Au has a partly filled d or f shell, its levels are less sure, since its starting structures and spins come from semilocal functionals, and a hybrid too can misplace such a shell. That near the valence-band top, and at so high a charge, (+4/+2) may not lie in the gap at all, given the error of the correction for the cell's size.", "In the study in r²SCAN, the last hole at a charge of +2 is bound hardly more deeply, if at all, than one that traps itself in the perfect crystal, which gains 0.40 eV with its self-interaction avoided. So it may belong or pass to the host, and that charge may not be stable.", "The search can miss holes that are trapped on separate anions, and the hybrid was given a further start for them only where its notes say so, on one choice of atoms. So a state with several holes may lie lower than any here, by some tenths of an eV or more, which would move or add levels on the valence band's side."]}, "run_times": ["HSE06 single point, with a search for lower states, in our DFT code, 2 runs (64 atoms): 113 to 655 s each on 8 vCPUs (AMD EPYC).", "HSE06 relaxation, with a search for lower states, in our DFT code, 9 runs (64 atoms): 65 to 860 s each on 8 vCPUs (AMD EPYC, Intel Xeon).", "HSE06 band edges of the host in our DFT code (16 atoms): 15 s on 16 vCPUs (AMD EPYC).", "HSE06 relaxation of the host's own cell in our DFT code (16 atoms): 73 s on 8 vCPUs (Intel Xeon).", "HSE06 band edges of the host in our DFT code (16 atoms): 43 s on 8 vCPUs (AMD EPYC).", "DD-RSH-CAM single point, with a search for lower states, in our DFT code, 2 runs (64 atoms): 198 to 1,234 s each on 8 vCPUs (AMD EPYC, Intel Xeon).", "DD-RSH-CAM relaxation, with a search for lower states, in our DFT code, 9 runs (64 atoms): 95 to 2,222 s each on 8 vCPUs (AMD EPYC, Intel Xeon).", "DD-RSH-CAM band edges of the host in our DFT code (16 atoms): 23 s on 16 vCPUs (AMD EPYC).", "DD-RSH-CAM relaxation of the host's own cell in our DFT code (16 atoms): 127 s on 8 vCPUs (Intel Xeon).", "DD-RSH-CAM band edges of the host in our DFT code (16 atoms): 192 s on 8 vCPUs (Intel Xeon).", "HSE06 single point of a reference in our DFT code, 2 runs (1 to 2 atoms): 32 to 36 s each on 8 vCPUs (AMD EPYC).", "r²SCAN single point, with a search for lower states, in our DFT code, 6 runs (64 atoms): 20 to 234 s each on 8 vCPUs (AMD EPYC, Intel Xeon).", "r²SCAN single point of a reference in our DFT code, 2 runs (1 to 2 atoms): 6 to 8 s each on 8 vCPUs (AMD EPYC, Intel Xeon).", "G₀W₀ of the host in our DFT code (16 atoms): 19 s on 16 vCPUs (AMD EPYC).", "G₀W₀ of a doped supercell in our DFT code (64 atoms): 81 s on 16 vCPUs (Intel Xeon)."]}